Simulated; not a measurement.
{"series": "Ions by the loss of H from SnHₙ(NMe2), in the gas", "what_changes": "the number of H ligands, n", "about": "These values are gathered from the members' own records, and the series may have further members that aren't given here. A pair of members is compared in the methods that have both. The methods disagree on it if two put it in opposite orders, each by more than any stated margin, and it's otherwise too close to tell if one is within that margin. Signs are counted likewise. A percentage is null where the mean size is within the margin. Agreement between methods doesn't show that they're right.", "quantities": [{"quantity": "the threshold at 0 K of dissociative attachment, with the electron on what is lost, in eV", "methods_and_checks": ["A threshold is the least energy that an electron has to bring for the parts at rest, with no barrier or resonance calculated, and a negative one means that the step gives out energy. Single points in PySCF, in a triple-zeta basis with diffuse functions (quadruple zeta for CCSD(T)), on ωB97X-D3(BJ) structures, with a shared spin–orbit shift and, unless the value is vertical, zero-point energy. A member may never have been made. Each ion has the lowest form that any start reached. Other isomers weren't searched for, and may lie lower. Thresholds of attachment aren't checked against measurements."], "members": [{"member": "e⁻ + SnH(NMe2) → Sn(NMe2) + H⁻", "ωB97M-V": 1.96, "PBE0-D3(BJ)": 2.03, "r²SCAN-D4": 1.97, "B2GP-PLYP-D3(BJ)": 2.12, "CCSD(T)": 2.0}, {"member": "e⁻ + SnH2(NMe2) → SnH(NMe2) + H⁻", "ωB97M-V": 0.73, "PBE0-D3(BJ)": 0.91, "r²SCAN-D4": 0.91, "B2GP-PLYP-D3(BJ)": 0.84, "CCSD(T)": 0.69}, {"member": "e⁻ + SnH3(NMe2) → SnH2(NMe2) + H⁻", "ωB97M-V": 2.24, "PBE0-D3(BJ)": 2.25, "r²SCAN-D4": 2.11, "B2GP-PLYP-D3(BJ)": 2.38, "CCSD(T)": 2.3}], "agreement": {"margin": 0.05, "all methods": {"on_each_member's_sign": {"agree": 3, "disagree": 0}, "on_each_pair's_order": {"agree": 3, "disagree": 0}}, "PBE0-D3(BJ) against ωB97M-V": {"on_each_member's_sign": {"agree": 3, "disagree": 0}, "on_each_pair's_order": {"agree": 3, "disagree": 0}, "mean_difference": 0.0867, "mean_absolute_difference_as_percent_of_the_mean_size": 5.3, "mean_absolute_difference_in_changes_between_members_as_percent_of_their_mean_size": 11.3}, "r²SCAN-D4 against ωB97M-V": {"on_each_member's_sign": {"agree": 3, "disagree": 0}, "on_each_pair's_order": {"agree": 3, "disagree": 0}, "mean_difference": 0.02, "mean_absolute_difference_as_percent_of_the_mean_size": 6.5, "mean_absolute_difference_in_changes_between_members_as_percent_of_their_mean_size": 20.5}, "B2GP-PLYP-D3(BJ) against ωB97M-V": {"on_each_member's_sign": {"agree": 3, "disagree": 0}, "on_each_pair's_order": {"agree": 3, "disagree": 0}, "mean_difference": 0.137, "mean_absolute_difference_as_percent_of_the_mean_size": 8.3, "mean_absolute_difference_in_changes_between_members_as_percent_of_their_mean_size": 3.3}, "CCSD(T) against ωB97M-V": {"on_each_member's_sign": {"agree": 3, "disagree": 0}, "on_each_pair's_order": {"agree": 3, "disagree": 0}, "mean_difference": 0.02, "mean_absolute_difference_as_percent_of_the_mean_size": 2.8, "mean_absolute_difference_in_changes_between_members_as_percent_of_their_mean_size": 6.6}}}, {"quantity": "the threshold at 0 K of dissociative ionisation, in eV", "methods_and_checks": ["A threshold is the least energy that an electron has to bring for the parts at rest, with no barrier or resonance calculated, and a negative one means that the step gives out energy. Single points in PySCF, in a triple-zeta basis with diffuse functions (quadruple zeta for CCSD(T)), on ωB97X-D3(BJ) structures, with a shared spin–orbit shift and, unless the value is vertical, zero-point energy. A member may never have been made. Each ion has the lowest form that any start reached. Other isomers weren't searched for, and may lie lower. The check that follows covers only the members that are marked as within it. On 16 measured thresholds of dissociative ionisation (of halomethanes, three hydrides and three carbonyls), ωB97M-V is off by a mean of 0.25 eV (2.1%), which passes the limit of 3% that was set beforehand, as do its trends."], "members": [{"member": "e⁻ + SnH(NMe2) → Sn(NMe2)⁺ + H + 2 e⁻", "ωB97M-V": 9.04, "PBE0-D3(BJ)": 8.96, "r²SCAN-D4": 9.05, "B2GP-PLYP-D3(BJ)": 8.87, "CCSD(T)": 9.03}, {"member": "e⁻ + SnH2(NMe2) → SnH(NMe2)⁺ + H + 2 e⁻", "ωB97M-V": 9.22, "PBE0-D3(BJ)": 9.11, "r²SCAN-D4": 9.2, "B2GP-PLYP-D3(BJ)": 9.12, "CCSD(T)": 9.28}, {"member": "e⁻ + SnH3(NMe2) → SnH2(NMe2)⁺ + H + 2 e⁻", "ωB97M-V": 9.64, "PBE0-D3(BJ)": 9.5, "r²SCAN-D4": 9.54, "B2GP-PLYP-D3(BJ)": 9.45, "CCSD(T)": 9.59}], "agreement": {"margin": 0.05, "all methods": {"on_each_member's_sign": {"agree": 3, "disagree": 0}, "on_each_pair's_order": {"agree": 3, "disagree": 0}}, "PBE0-D3(BJ) against ωB97M-V": {"on_each_member's_sign": {"agree": 3, "disagree": 0}, "on_each_pair's_order": {"agree": 3, "disagree": 0}, "mean_difference": -0.11, "mean_absolute_difference_as_percent_of_the_mean_size": 1.2, "mean_absolute_difference_in_changes_between_members_as_percent_of_their_mean_size": 10.0}, "r²SCAN-D4 against ωB97M-V": {"on_each_member's_sign": {"agree": 3, "disagree": 0}, "on_each_pair's_order": {"agree": 3, "disagree": 0}, "mean_difference": -0.0367, "mean_absolute_difference_as_percent_of_the_mean_size": 0.5, "mean_absolute_difference_in_changes_between_members_as_percent_of_their_mean_size": 18.3}, "B2GP-PLYP-D3(BJ) against ωB97M-V": {"on_each_member's_sign": {"agree": 3, "disagree": 0}, "on_each_pair's_order": {"agree": 3, "disagree": 0}, "mean_difference": -0.153, "mean_absolute_difference_as_percent_of_the_mean_size": 1.6, "mean_absolute_difference_in_changes_between_members_as_percent_of_their_mean_size": 15.0}, "CCSD(T) against ωB97M-V": {"on_each_member's_sign": {"agree": 3, "disagree": 0}, "on_each_pair's_order": {"agree": 3, "disagree": 0}, "mean_difference": 0.0, "mean_absolute_difference_as_percent_of_the_mean_size": 0.4, "mean_absolute_difference_in_changes_between_members_as_percent_of_their_mean_size": 18.3}}}, {"quantity": "the threshold at 0 K of dissociative attachment, with the electron on what remains, in eV", "methods_and_checks": ["A threshold is the least energy that an electron has to bring for the parts at rest, with no barrier or resonance calculated, and a negative one means that the step gives out energy. Single points in PySCF, in a triple-zeta basis with diffuse functions (quadruple zeta for CCSD(T)), on ωB97X-D3(BJ) structures, with a shared spin–orbit shift and, unless the value is vertical, zero-point energy. A member may never have been made. Each ion has the lowest form that any start reached. Other isomers weren't searched for, and may lie lower. Thresholds of attachment aren't checked against measurements."], "members": [{"member": "e⁻ + SnH(NMe2) → Sn(NMe2)⁻ + H", "ωB97M-V": 2.1, "PBE0-D3(BJ)": 1.91, "r²SCAN-D4": 1.89, "B2GP-PLYP-D3(BJ)": 2.04, "CCSD(T)": 2.06}, {"member": "e⁻ + SnH2(NMe2) → SnH(NMe2)⁻ + H", "ωB97M-V": 0.89, "PBE0-D3(BJ)": 0.84, "r²SCAN-D4": 0.89, "B2GP-PLYP-D3(BJ)": 0.82, "CCSD(T)": 0.83}, {"member": "e⁻ + SnH3(NMe2) → SnH2(NMe2)⁻ + H", "ωB97M-V": 1.11, "PBE0-D3(BJ)": 1.06, "r²SCAN-D4": 1.03, "B2GP-PLYP-D3(BJ)": 1.07, "CCSD(T)": 1.1}], "agreement": {"margin": 0.05, "all methods": {"on_each_member's_sign": {"agree": 3, "disagree": 0}, "on_each_pair's_order": {"agree": 3, "disagree": 0}}, "PBE0-D3(BJ) against ωB97M-V": {"on_each_member's_sign": {"agree": 3, "disagree": 0}, "on_each_pair's_order": {"agree": 3, "disagree": 0}, "mean_difference": -0.0967, "mean_absolute_difference_as_percent_of_the_mean_size": 7.1, "mean_absolute_difference_in_changes_between_members_as_percent_of_their_mean_size": 11.6}, "r²SCAN-D4 against ωB97M-V": {"on_each_member's_sign": {"agree": 3, "disagree": 0}, "on_each_pair's_order": {"agree": 3, "disagree": 0}, "mean_difference": -0.0967, "mean_absolute_difference_as_percent_of_the_mean_size": 7.1, "mean_absolute_difference_in_changes_between_members_as_percent_of_their_mean_size": 17.4}, "B2GP-PLYP-D3(BJ) against ωB97M-V": {"on_each_member's_sign": {"agree": 3, "disagree": 0}, "on_each_pair's_order": {"agree": 3, "disagree": 0}, "mean_difference": -0.0567, "mean_absolute_difference_as_percent_of_the_mean_size": 4.1, "mean_absolute_difference_in_changes_between_members_as_percent_of_their_mean_size": 2.5}, "CCSD(T) against ωB97M-V": {"on_each_member's_sign": {"agree": 3, "disagree": 0}, "on_each_pair's_order": {"agree": 3, "disagree": 0}, "mean_difference": -0.0367, "mean_absolute_difference_as_percent_of_the_mean_size": 2.7, "mean_absolute_difference_in_changes_between_members_as_percent_of_their_mean_size": 4.1}}}]}